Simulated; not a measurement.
{"fragment": "Si", "formula": "Si", "face": "TiSi(210)", "about": "Part of a network of reactions for the thermal atomic layer deposition of TiSi on itself. The slab was cut from the crystal at rev-vdW-DF2's lattice (a = 6.520, b = 3.632, c = 4.994 Å), and is 8.2 Å thick, with its lowest 56% of atoms held and Si outermost. In rev-vdW-DF2 it had the lowest surface energy of 38 endings of 9 low-index faces that aren't polar, each in its smallest cell, at chemical potentials midway between those of the film's equilibria with its two neighbouring solids. In rev-vdW-DF2's tests of this slab with Cl, CO and an adatom, a finer k-mesh than the energies' moved an energy of adsorption by up to 0.005 eV (0.3%), a wider cell (where the site was the same) by 0.006 eV (0.4%), and more held layers by 0.03 eV (1.6%), where the percentages are of those energies' mean size.", "method": "Plane-wave PAW DFT. rev-vdW-DF2 made the structures and vibrations, from starts that learned potentials proposed, and r²SCAN+rVV10, optB88-vdW and RPBE are single points on those structures. optB88-vdW is close kin to rev-vdW-DF2, so their agreement shows little, and RPBE has no dispersion, so it binds large fragments too weakly. A star marks what is adsorbed. Each fragment is alone in its cell on a clean face, where a film that grows is crowded and rough. Energies are electronic, with no zero-point energy unless they say so. The slab is Ti32Si32, with its lowest 36 atoms held, in a cell of 0.97 nm² by 22.5 Å, with a dipole correction. Its k-mesh is 2×2 shifted for structures and 3×3 shifted for energies, which are extrapolated from a Gaussian smearing of 0.2 eV. Each energy had a search for lower electronic states. rev-vdW-DF2's also tested for a magnet, and the other methods have spin only where it found one. Free molecules and solids were relaxed in rev-vdW-DF2 too, in cells and meshes of their own, and each method has one cutoff for them and the slab. Atoms count as bonded within 1.22 times the sum of their covalent radii plus 0.1 Å, and hollows of different stacking aren't told apart. Wavenumbers are with the slab held still, so by the reduced mass the stretch of a bond to one of its atoms is too low, by up to about half where that atom is much the lighter.", "search": "The learned potential PET-MAD relaxed 32 starts, which were made by docking it at random sites. Another learned potential relaxed 48 more starts. DFT relaxed 3 of the proposed structures.", "known_errors": ["Against 9 binding energies of H, O and small molecules on Ru, Rh and Ir, derived from measurements, the mean absolute error was 0.33 eV (29% of the mean size) in rev-vdW-DF2, 0.49 (43%) in r²SCAN+rVV10, 0.33 (29%) in optB88-vdW and 0.29 (25%) in RPBE. In rev-vdW-DF2, all of them were too strong. RPBE's error is mostly that of NH₃ and two alkanes, which it binds too weakly or not at all. In rev-vdW-DF2, 7 differences between them of over 0.2 eV (0.61 on average) were 25% off, and 100% had the right sign. So rev-vdW-DF2 missed our pass mark (0.2 eV and 25%, with differences under 50% off and 85% right in sign). Trends between faces are barely tested. No measured case had a halogen, a precursor or a large ligand, or was on Mo or a compound.", "No measured case had B, Si, P, a bare cluster or a C–C scission, and the error in an energy of formation grows with each atom.", "A random 75 early fragments were searched again, about three times as hard and from another seed. In rev-vdW-DF2 that found a state over 0.1 eV lower (3% of a mean formation energy) in 6 of them, by at most 0.8 eV. The larger ones among them had had about 50 to 65 starts on PET-MAD, where later ones have 112."], "formation_energy_eV": {"reaction": "SiH4(g) → Si* + 2 H2(g)", "rev-vdW-DF2": 0.0, "r²SCAN+rVV10": 0.13, "optB88-vdW": 0.14, "RPBE": 0.26, "range": "0.26 eV, 196% of their mean size (0.14 eV without RPBE)", "signs": "too near zero to tell"}, "in_rev-vdW-DF2": {"bonded": "Si to 2 Si and 3 Ti", "bonds_to_the_slab_Å": {"Si1–Si(s)": [2.29, 2.68], "Si1–Ti(s)": [2.81, 2.85, 2.92]}, "bader_charge_e": -0.27, "work_function_eV": {"clean": 4.59, "with_it": 4.68}, "d_band_centre_of_the_bonded_atoms_when_clean_eV": 1.03, "largest_move_of_a_slab_atom_Å": 0.46, "wavenumbers_cm-1": "107 147 331", "poses_and_their_eV_above_it_on_the_structures_mesh": [["Si to 2 Si and 3 Ti", 0.0], ["Si to 2 Si and 2 Ti", 0.17], ["Si to 2 Si and 2 Ti", 0.24]], "structure_Å": "Si1 0.00 0.00 1.14; Si(s) -0.41 -0.11 -1.11; Ti(s) 1.92 1.03 -0.80; Ti(s) 1.35 -2.01 -0.36; Ti(s) -0.86 2.25 -0.32; Si(s) -1.25 -2.11 0.06"}, "run_times": ["a search for a fragment's poses with the learned potential PET-MAD (65 atoms): 38 s on 16 vCPUs (Intel Xeon).", "relaxations with a learned potential, and not DFT (65 atoms): 3 s on one shared H100.", "rev-vdW-DF2 relaxation of a slab, 4 runs (64 to 65 atoms): 29 to 87 s each on 16 vCPUs (AMD EPYC, Intel Xeon).", "rev-vdW-DF2 single point on a slab, with a search for lower electronic states, 3 runs (64 to 65 atoms): 15 to 712 s each on 16 vCPUs (AMD EPYC, Intel Xeon).", "r²SCAN+rVV10 single point on a slab, with a search for lower electronic states, 2 runs (64 to 65 atoms): 179 to 273 s each on 16 vCPUs (Intel Xeon).", "optB88-vdW single point on a slab, with a search for lower electronic states, 2 runs (64 to 65 atoms): 31 to 37 s each on 16 vCPUs (AMD EPYC, Intel Xeon).", "RPBE single point on a slab, with a search for lower electronic states, 2 runs (64 to 65 atoms): 58 to 61 s each on 16 vCPUs (Intel Xeon).", "rev-vdW-DF2 force constants of an adsorbate by finite differences in the DFT code (65 atoms): 94 s on 16 vCPUs (Intel Xeon)."]}